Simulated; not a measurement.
{"formula": "MoNiB2", "space_group": "P2_1/m", "property": "relaxed structure and formation energy", "method": {"name": "r²SCAN", "program": "dft", "known_error": "On alloys and other crystals with few anions or none in our tests, it missed measured formation enthalpies by 0.05 eV per atom and volumes by 1.5% on average. Its competing phases and elements may have used any of our builds. Put on one zero, their energies agreed within 0.13 meV per atom in nine of ten, but about one magnetic run in fifty ended in another state."}, "notes": ["A learned potential took the relaxation's first steps, and DFT finished it. No distortion of lower symmetry was looked for, except any that an order of spins or orbitals brings, so the crystal may be unstable against one.", "The hull is built from a list of measured and predicted phases of these elements, in the same method. Most of those were relaxed by a learned potential and then loosely by DFT, which in a few left the potential's cell as it was.", "In our tests the cohesive energies of 22 transition metals missed by 0.4 eV per atom on average, and a compound carries its elements' errors in proportion.", "The states at the Fermi level are averaged over about 0.1 eV.", "A label such as B1 counts that element's sites, in the structure's order.", "The formation energy is relative to bcc Mo, ferromagnetic fcc Ni and α-rhombohedral B."], "values": {"formation_energy_eV_per_atom": -0.363, "energy_above_hull_meV_per_atom": 52, "cohesive_energy_eV_per_atom": 6.03, "band_gap_eV": 0.0, "states_at_fermi_level_per_eV_per_atom": 0.25, "unenhanced_sommerfeld_coefficient_mJ_per_K2_per_mol_of_atoms": 0.59, "density_g_per_cm3": 7.98, "volume_Å3_per_atom": 9.17, "magnetic_order": "none", "dimensions_of_bonding": 3, "is_polar": false, "nearest_neighbours_Å": {"B–B": 1.73, "Ni–B": 1.97, "Mo–B": 2.41}, "neighbours": {"Mo": "9 B at 2.41 to 2.52 Å, 4 Ni (2 at 2.66 and 2 at 2.68 Å) and 4 Mo (2 at 2.83 and 2 at 3.03 Å)", "Ni": "5 B (2 at 1.97, 1 at 1.98 and 2 at 2.10 Å), 2 Ni at 2.49 Å and 4 Mo (2 at 2.66 and 2 at 2.68 Å)", "B1": "2 B at 1.73 Å (122° apart), 1 Ni at 1.97 Å and 6 Mo at 2.44 to 2.52 Å", "B2": "2 B at 1.78 Å (117° apart), 4 Ni (1 at 1.97, 1 at 1.98 and 2 at 2.10 Å) and 3 Mo (1 at 2.41 and 2 at 2.44 Å)"}, "lowest_mixture_of_other_formulas": [{"formula": "MoB2", "space_group": "R-3m", "share_of_atoms": 0.341, "formation_energy_eV_per_atom": -0.449, "structure_is_from": "the Materials Project"}, {"formula": "Mo2NiB2", "space_group": "Immm", "share_of_atoms": 0.341, "formation_energy_eV_per_atom": -0.504, "structure_is_from": "the Materials Project"}, {"formula": "Ni4B3", "space_group": "Pnma", "share_of_atoms": 0.318, "formation_energy_eV_per_atom": -0.283, "structure_is_from": "the Materials Project"}], "energy_above_that_mixture_meV_per_atom": 52}, "structure": {"cell": {"a": 3.688, "b": 3.034, "c": 6.608, "beta": 97.06}, "sites": [["Mo", "2e", 0.0402, 0.25, 0.1819], ["Ni", "2e", 0.4145, 0.25, 0.6354], ["B", "2e", 0.4889, 0.25, 0.9365], ["B", "2e", 0.8894, 0.25, 0.5264]], "relaxed_in": "r²SCAN", "before_relaxation": {"source": "a calculated one from the Alexandria database", "space_group": "P2_1/m", "cell": {"a": 3.71, "b": 3.046, "c": 6.675, "beta": 96.93}, "sites": [["Mo", "2e", 0.0384, 0.25, 0.1817], ["Ni", "2e", 0.4167, 0.25, 0.6367], ["B", "2e", 0.4899, 0.25, 0.9373], ["B", "2e", 0.8916, 0.25, 0.5261]]}}, "notes_on_the_results": {"notes": ["Another structure of this formula, one from Alexandria in space group Pnma, lies 31 meV per atom below the crystal. That structure has a formation energy of −0.394 eV per atom and 9.2 Å³ per atom, and is listed with 16 atoms in its primitive cell. On its own mesh of k-points, that structure's gap is zero in r²SCAN.", "No lower state came from starting with parallel spins.", "Its electrons could fill whole bands, but these overlap the next by at least 1.32 eV."]}, "run_times": {"relaxation_and_ground_state": ["The learned potential PET-OMat, first guess at the structure, which DFT may not use (8 atoms): 9 s on 4 vCPUs (Intel Xeon).", "r²SCAN single point, 4 runs (8 atoms): from 9 s (448 k-points, light settings) to 16 s (128 k-points, spin-polarised) on 4 vCPUs (Intel Xeon), summing to 55 s.", "r²SCAN single point (8 atoms, 1,188 k-points): 14 s on 16 vCPUs (Intel Xeon).", "r²SCAN relaxation, 2 runs (8 atoms): 12 s (480 k-points, 6 steps) and 22 s (1,188 k-points, 4 steps) on 16 vCPUs (Intel Xeon).", "r²SCAN single point with band energies (8 atoms, 616 k-points, bands at 792 k-points): 10 s on 16 vCPUs (Intel Xeon).", "Together these used 20 vCPU-minutes."]}}